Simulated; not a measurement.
{"material": "amorphous Y₀.₉Ga₀.₁O₁.₅ on Si", "family": "amorphous insulators on silicon, germanium and other cubic channels", "design": {"channel": "Si", "host": "Y", "guest": "Ga", "share": 0.1, "nitrogen": 0}, "what": "one cell of amorphous Y₀.₉Ga₀.₁O₁.₅", "formula": "Ga4Y36O60", "method": "Quenched from the melt with the learned potential PET-MAD, which also gave the vibrations, and relaxed with its cell in r²SCAN (our DFT code). The gap with vibrations is from one snapshot, so its difference from the gap at rest is noisy. A gap is at Γ. It passes over one filled level for every 20 anions, and up to as many empty ones that are spread over fewer than ten atoms. The optical permittivity is from r²SCAN in VASP.", "check_against_measurements": {"summary": "This method failed its check, against internal photoemission from one group on 12 channels and photoemission from seven groups on silicon. Between channels, a change in the insulator's conduction edge over the channel's valence edge was 0.68 eV off (root mean square), where 0.5 was allowed and predicting no change gives 0.70. A change of insulator was 0.69 eV off for electrons, against 0.64, and 0.87 for holes, against 0.92. Without silica, both were about twice as far off as predicting no change. Against internal photoemission, the conduction edges of insulators other than silica lay 0.5 eV too low on silicon, on average, and 0.5 eV too high on germanium. Barriers for holes were 0.7 eV too high on average, and Al₂O₃'s and HfO₂'s on silicon 0.9 to 2.3 eV too high. Nine of the alloy channels weren't compared, SiGe among them. The channel's gap, which the barrier for electrons subtracts, is unchecked, as are the density, the permittivity and the bonds.", "properties": {}}, "caveats": ["By our own rule, a cell is partly crystallised if its cations' strongest Bragg peak is over half a perfect crystal's. Glassy ones have 0.15 to 0.4 of it, and some lie between.", "The hybrid's gaps of these glasses can miss those of real films by about 2 eV either way. Silica's is 9.9 eV against a measured 8.9 (Afanas'ev and Stesmans, 2000)."], "quench_ps": 13.8, "partly_crystallised": false, "density_g_cm3": 4.786, "optical_permittivity_zz": 3.65, "gap_ev": {"r2scan": 3.909, "hse06": 4.913, "dielectric_dependent_pbe0": 5.861, "dielectric_dependent_pbe0_with_vibrations": 5.588}, "cations": {"Ga": {"anions_around": 4.0, "median_bond_angstrom": 1.858}, "Y": {"anions_around": 6.194, "median_bond_angstrom": 2.282}}, "largest_force_left_ev_angstrom": 0.056, "structure_from_learned_potential": {"lattice_angstrom": [[11.555, 0.0, 0.0], [0.0, 11.555, 0.0], [0.0, 0.0, 11.555]], "sites_fractional": [["Ga", 0.4473, 0.3629, 0.229], ["Y", 0.3044, 0.4759, 0.8142], ["Ga", 0.8268, 0.5373, 0.6805], ["Y", 0.5627, 0.3263, 0.7377], ["Y", 0.0918, 0.7311, 0.0792], ["O", 0.9146, 0.3935, 0.921], ["O", 0.2964, 0.3994, 0.2681], ["Y", 0.5806, 0.0188, 0.192], ["O", 0.8627, 0.1457, 0.8977], ["O", 0.9949, 0.1958, 0.6436], ["O", 0.307, 0.6263, 0.1229], ["O", 0.9212, 0.4235, 0.6227], ["O", 0.5359, 0.3808, 0.3586], ["Y", 0.8435, 0.0295, 0.3284], ["O", 0.2117, 0.116, 0.7813], ["O", 0.7979, 0.9493, 0.6894], ["O", 0.8188, 0.6223, 0.2976], ["O", 0.785, 0.3793, 0.3779], ["Y", 0.5777, 0.6022, 0.7209], ["O", 0.3536, 0.9322, 0.5693], ["Y", 0.678, 0.0911, 0.8642], ["O", 0.4514, 0.939, 0.3057], ["Ga", 0.018, 0.501, 0.8637], ["O", 0.2489, 0.4837, 0.5145], ["Y", 0.1378, 0.9737, 0.8848], ["O", 0.063, 0.3441, 0.1557], ["Y", 0.1997, 0.4621, 0.0991], ["Y", 0.8679, 0.2798, 0.7675], ["O", 0.9849, 0.8309, 0.9627], ["O", 0.9883, 0.8603, 0.2054], ["O", 0.2193, 0.6259, 0.7288], ["O", 0.4983, 0.2102, 0.1846], ["O", 0.3522, 0.3423, 0.696], ["Y", 0.879, 0.8101, 0.809], ["O", 0.9424, 0.6136, 0.7681], ["Y", 0.4772, 0.7974, 0.4499], ["Y", 0.9513, 0.0062, 0.603], ["Y", 0.3576, 0.8043, 0.1888], ["O", 0.5371, 0.4225, 0.1086], ["O", 0.7498, 0.9081, 0.9306], ["Y", 0.3873, 0.0507, 0.7294], ["O", 0.4508, 0.6955, 0.8549], ["O", 0.8092, 0.3745, 0.1359], ["O", 0.738, 0.6149, 0.5797], ["O", 0.0695, 0.6043, 0.2251], ["Y", 0.9291, 0.4656, 0.2559], ["Y", 0.9308, 0.2346, 0.0584], ["Y", 0.9151, 0.2906, 0.486], ["O", 0.3123, 0.9107, 0.837], ["O", 0.1093, 0.5702, 0.97], ["Y", 0.7221, 0.4444, 0.9778], ["O", 0.7068, 0.2047, 0.6955], ["O", 0.624, 0.9079, 0.5175], ["Y", 0.6805, 0.7156, 0.1957], ["O", 0.5616, 0.9609, 0.7561], ["O", 0.5531, 0.0333, 0.0064], ["O", 0.1181, 0.4108, 0.7706], ["O", 0.6513, 0.2772, 0.9339], ["O", 0.2443, 0.2213, 0.4918], ["Y", 0.3293, 0.7719, 0.7124], ["Y", 0.8689, 0.9551, 0.0611], ["Y", 0.3582, 0.0651, 0.4315], ["O", 0.5503, 0.4517, 0.5879], ["O", 0.8335, 0.1209, 0.4924], ["O", 0.9311, 0.904, 0.4466], ["O", 0.0416, 0.0686, 0.0429], ["Y", 0.0967, 0.5461, 0.611], ["Y", 0.1162, 0.0067, 0.2008], ["Y", 0.6515, 0.0974, 0.5379], ["Y", 0.4744, 0.5874, 0.0186], ["O", 0.2526, 0.1016, 0.2794], ["O", 0.6854, 0.7512, 0.7719], ["O", 0.6611, 0.1126, 0.3439], ["O", 0.4756, 0.1712, 0.5479], ["O", 0.739, 0.8967, 0.2062], ["O", 0.5022, 0.4713, 0.855], ["O", 0.6671, 0.6173, 0.0304], ["O", 0.0336, 0.9074, 0.7425], ["O", 0.0046, 0.1373, 0.3089], ["Y", 0.3966, 0.3617, 0.51], ["Y", 0.474, 0.2532, 0.996], ["Ga", 0.6603, 0.8682, 0.6652], ["Y", 0.9555, 0.7443, 0.3575], ["O", 0.7287, 0.455, 0.7773], ["O", 0.5737, 0.6678, 0.342], ["O", 0.3152, 0.7395, 0.3582], ["O", 0.471, 0.7043, 0.6098], ["O", 0.5178, 0.7826, 0.096], ["O", 0.0773, 0.6591, 0.4671], ["Y", 0.1757, 0.2535, 0.6708], ["Y", 0.5627, 0.847, 0.9192], ["O", 0.4833, 0.178, 0.8243], ["Y", 0.1551, 0.2613, 0.32], ["Y", 0.2175, 0.5851, 0.3596], ["Y", 0.6836, 0.2779, 0.2478], ["Y", 0.6584, 0.5232, 0.434], ["O", 0.2118, 0.8763, 0.0934], ["O", 0.3205, 0.3842, 0.9849], ["O", 0.0395, 0.3944, 0.3959], ["O", 0.7994, 0.1246, 0.1514]]}, "structure_after_r2scan": {"lattice_angstrom": [[11.488, 0.115, 0.2], [0.115, 11.4, -0.032], [0.2, -0.032, 11.766]], "sites_fractional": [["Ga", 0.4521, 0.3692, 0.2282], ["Y", 0.3011, 0.4669, 0.8177], ["Ga", 0.8304, 0.5363, 0.6775], ["Y", 0.5625, 0.3252, 0.7386], ["Y", 0.0975, 0.7351, 0.0784], ["O", 0.9117, 0.392, 0.9171], ["O", 0.2966, 0.4025, 0.2626], ["Y", 0.5743, 0.0138, 0.1958], ["O", 0.8718, 0.1406, 0.8906], ["O", 0.9934, 0.1929, 0.6338], ["O", 0.3044, 0.6273, 0.1119], ["O", 0.9297, 0.4216, 0.6195], ["O", 0.5366, 0.3873, 0.3558], ["Y", 0.8452, 0.0261, 0.3262], ["O", 0.2027, 0.1301, 0.7663], ["O", 0.7893, 0.9541, 0.6903], ["O", 0.8159, 0.6209, 0.2955], ["O", 0.7886, 0.3755, 0.3737], ["Y", 0.5816, 0.602, 0.7232], ["O", 0.3514, 0.9344, 0.5737], ["Y", 0.6819, 0.0865, 0.8566], ["O", 0.4504, 0.9314, 0.316], ["Ga", 0.0147, 0.5026, 0.8667], ["O", 0.2404, 0.475, 0.5233], ["Y", 0.1188, 0.9933, 0.8685], ["O", 0.0641, 0.3387, 0.1511], ["Y", 0.2003, 0.4607, 0.0986], ["Y", 0.8673, 0.2792, 0.762], ["O", 0.9918, 0.8349, 0.9587], ["O", 0.982, 0.8682, 0.2053], ["O", 0.2295, 0.6293, 0.7362], ["O", 0.5035, 0.2123, 0.1891], ["O", 0.3538, 0.3374, 0.6945], ["Y", 0.8797, 0.8124, 0.8092], ["O", 0.9418, 0.6141, 0.7683], ["Y", 0.4732, 0.7938, 0.4576], ["Y", 0.9456, 0.0043, 0.5958], ["Y", 0.3573, 0.7929, 0.206], ["O", 0.5351, 0.4255, 0.1023], ["O", 0.7552, 0.9094, 0.9306], ["Y", 0.3823, 0.0607, 0.7301], ["O", 0.4566, 0.7074, 0.8608], ["O", 0.8065, 0.3772, 0.1324], ["O", 0.742, 0.6119, 0.5776], ["O", 0.0686, 0.6077, 0.2258], ["Y", 0.9286, 0.4625, 0.2511], ["Y", 0.9333, 0.2378, 0.0491], ["Y", 0.9208, 0.2875, 0.4778], ["O", 0.2934, 0.9259, 0.8382], ["O", 0.1035, 0.5664, 0.9732], ["Y", 0.7205, 0.4437, 0.9771], ["O", 0.7085, 0.2015, 0.6934], ["O", 0.6216, 0.903, 0.5235], ["Y", 0.6781, 0.7132, 0.1947], ["O", 0.5532, 0.9534, 0.7648], ["O", 0.5583, 0.0391, 0.0106], ["O", 0.1167, 0.4161, 0.7693], ["O", 0.6548, 0.2757, 0.9277], ["O", 0.2487, 0.2252, 0.483], ["Y", 0.3364, 0.7793, 0.7278], ["Y", 0.8703, 0.957, 0.0613], ["Y", 0.3577, 0.0639, 0.4356], ["O", 0.5542, 0.4497, 0.588], ["O", 0.8305, 0.1211, 0.4876], ["O", 0.924, 0.8994, 0.4444], ["O", 0.0456, 0.0713, 0.0425], ["Y", 0.0995, 0.5625, 0.6246], ["Y", 0.1166, 0.0104, 0.1994], ["Y", 0.6516, 0.0922, 0.5378], ["Y", 0.472, 0.5914, 0.0136], ["O", 0.256, 0.0941, 0.2806], ["O", 0.6927, 0.7479, 0.7724], ["O", 0.6593, 0.1053, 0.3432], ["O", 0.4747, 0.1692, 0.5498], ["O", 0.7356, 0.8956, 0.2009], ["O", 0.4974, 0.4752, 0.8516], ["O", 0.6661, 0.6236, 0.0237], ["O", 0.0265, 0.9088, 0.7331], ["O", 0.0076, 0.1404, 0.3222], ["Y", 0.4027, 0.3613, 0.5126], ["Y", 0.4795, 0.2446, 0.0001], ["Ga", 0.6558, 0.8638, 0.6684], ["Y", 0.9526, 0.7396, 0.3545], ["O", 0.7305, 0.4544, 0.775], ["O", 0.5741, 0.6683, 0.3438], ["O", 0.3158, 0.718, 0.3692], ["O", 0.4788, 0.7104, 0.6189], ["O", 0.517, 0.7881, 0.1042], ["O", 0.0669, 0.6567, 0.4717], ["Y", 0.1694, 0.2663, 0.6545], ["Y", 0.5725, 0.8463, 0.9286], ["O", 0.484, 0.1775, 0.8276], ["Y", 0.1615, 0.2601, 0.3159], ["Y", 0.2046, 0.5705, 0.3673], ["Y", 0.6882, 0.2731, 0.2491], ["Y", 0.6627, 0.5246, 0.4341], ["O", 0.2165, 0.8695, 0.1186], ["O", 0.3194, 0.3752, 0.9838], ["O", 0.0433, 0.3985, 0.3849], ["O", 0.8108, 0.128, 0.1549]]}, "run_times": ["r²SCAN and HSE06 on the channel's crystal in our DFT code (8 atoms): 26 s on 16 vCPUs (Intel Xeon).", "melt, quench and vibrations of the glass with PET-MAD, 6 runs (100 atoms): 735 to 2,559 s each on 4 vCPUs (AMD EPYC, Intel Xeon).", "r²SCAN relaxation of the glass in our DFT code, 6 runs (100 atoms): 115 to 402 s each on 16 vCPUs (AMD EPYC, Intel Xeon).", "levels of the glass in our DFT code, once with HSE06 and twice with dielectric-dependent PBE0, 6 runs (100 atoms): 218 to 368 s each on 16 vCPUs (AMD EPYC).", "melt and quench of the insulator on the channel with PET-MAD, 10 runs (214 atoms): 876 to 2,015 s each on 16 vCPUs (AMD EPYC).", "r²SCAN relaxation of the stack in our DFT code, 10 runs (214 atoms): 129 to 292 s each on 16 vCPUs (AMD EPYC, Intel Xeon)."]}